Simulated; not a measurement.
{"formula": "Cr3(PO4)2", "space_group": "P2_1/c", "property": "lattice thermal conductivity", "of": {"temperature_K": 300}, "method": {"name": "the phonons' Boltzmann equation with three-phonon, four-phonon and isotope scattering but none by spins, and wave-like tunnelling between branches, on forces from r²SCAN+U", "program": "The DFT code, phono3py 4.13 and FourPhonon 1.3, with our own scripts for the force constants", "known_error": "In our test of r²SCAN near 300 K on 44 crystals that are bonded in three dimensions, it lay typically 13% above single crystals' measured values and 50% above polycrystals', and one in ten was off by a factor of 2. None of those was a metal or a magnet, or held hydrogen."}, "notes": ["The crystal is taken as perfectly ordered, and any mixing of its elements on one kind of site, as in a solid solution, would usually lower the conductivity, and greatly if their masses differ widely.", "The conductivity is a mean over directions, for the perfect lattice as it is at 0 K, whether or not that survives to this temperature.", "The force constants were fitted to the forces in 36 randomly displaced supercells, with Born charges found by perturbation theory with PBEsol+U, on the crystal as relaxed in that, with a U of 2.8 eV on Cr.", "The strongest bonds set the cubic forces' share, which says little of a loosely held atom.", "The carriers' medians are weighted by the heat that each mode carries, and that of the free path needn't be the product of the other two. These medians follow whichever modes still carry the heat, so more scattering can raise them.", "Branches are counted from the lowest at each wavevector.", "The phonons' mesh has 225 wavevectors, and a listed mode's share of the heat is that of all its equivalent wavevectors together. The modes nearest Γ also stand for the longer waves that the mesh misses, so their shares, and those of the lowest frequencies, depend on the mesh.", "Tunnelling between branches is in the conductivity, and is left out of the shares of the heat and of the medians.", "The grains' walls are taken to scatter every phonon. The values by axis within one grain have the bulk crystal's tunnelling.", "An element's sites are numbered in the order in which the structure lists them.", "The heat capacity and the diffusivity too are the vibrations' alone.", "Wavevectors q are in the reciprocal axes of the conventional cell.", "The remaining notes are on the crystal's structure and ground state.", "In our tests on oxides, the gap in r²SCAN with a U missed measured ones by 0.5 eV on average, and was about as often too wide as too narrow.", "r²SCAN+U can choose the wrong magnetic order, or give one to a crystal that really has none."], "caution": "The crystal's structure or ground state is in some doubt; see the notes after the results.", "structure": {"cell": {"a": 4.97, "b": 9.514, "c": 8.099, "beta": 126.84}, "sites": [["Cr", "2a", 0, 0, 0], ["Cr", "4e", 0.2042, 0.1217, 0.6505], ["P", "4e", 0.3421, 0.6814, 0.3496], ["O", "4e", 0.0971, 0.5842, 0.1629], ["O", "4e", 0.2171, 0.6696, 0.817], ["O", "4e", 0.3124, 0.1768, 0.1141], ["O", "4e", 0.3835, 0.6154, 0.5397]], "relaxed_in": "r²SCAN+U (U = 1 eV on Cr)", "starting_structure": "a calculated one from the Materials Project"}, "values": {"conductivity_W_per_m_K": 6.3, "conductivity_by_axis_W_per_m_K": {"a": 5.7, "b": 5.6, "c": 6.8}, "principal_conductivities_W_per_m_K": [5.6, 5.7, 7.5], "isotopically_pure_conductivity_W_per_m_K": 6.3, "conductivity_in_100_nm_grains_W_per_m_K": 4.4, "conductivity_by_axis_within_one_100_nm_grain_W_per_m_K": {"a": 4.1, "b": 3.8, "c": 4.8}, "frequency_below_which_heat_is_carried_in_100_nm_grains_cm-1": {"50%": 85, "90%": 213}, "percent_of_heat_by_the_lowest_three_branches_in_100_nm_grains": 52, "lattice_thermal_diffusivity_mm2_per_s": 2.7, "isochoric_heat_capacity_MJ_per_m3_K": 2.36, "heat_carriers": {"median_free_path_nm": 38, "median_speed_km_per_s": 3.1, "median_lifetime_ps": 9.1, "percent_of_heat_capacity_that_carries_half_the_heat": 0.94}, "frequency_below_which_heat_is_carried_cm-1": {"50%": 71, "90%": 184}, "percent_of_heat_by_frequency_cm-1": {"0 to 50": 29, "50 to 75": 27, "75 to 100": 13, "100 to 125": 9, "125 to 150": 6, "150 to 175": 4, "175 to 200": 3, "200 to 225": 2, "225 to 250": 1, "over 250": 5}, "percent_of_heat_by_branch": {"1": 24, "2": 22, "3": 18, "4": 6, "5": 6, "6": 2, "7 to 78": 21}, "modes_that_carry_the_most_heat": [{"branch": 3, "at": "q = (0, 1/5, 0)", "equivalent_wavevectors": 2, "frequency_cm-1": 46, "speed_km_per_s": 6.4, "lifetime_ps": 26, "percent_of_heat": 3.2}, {"branch": 2, "at": "q = (1/9, 1/5, −1/5)", "equivalent_wavevectors": 4, "frequency_cm-1": 43, "speed_km_per_s": 5.1, "lifetime_ps": 16, "percent_of_heat": 2.6}, {"branch": 3, "at": "q = (1/9, 0, −1/5)", "equivalent_wavevectors": 2, "frequency_cm-1": 53, "speed_km_per_s": 5.9, "lifetime_ps": 20, "percent_of_heat": 2.6}, {"branch": 2, "at": "q = (0, 1/5, 0)", "equivalent_wavevectors": 2, "frequency_cm-1": 28, "speed_km_per_s": 3.9, "lifetime_ps": 54, "percent_of_heat": 2.5}, {"branch": 1, "at": "q = (1/9, 0, −1/5)", "equivalent_wavevectors": 2, "frequency_cm-1": 34, "speed_km_per_s": 3.9, "lifetime_ps": 39, "percent_of_heat": 2.3}, {"branch": 1, "at": "q = (0, 0, 1/5)", "equivalent_wavevectors": 2, "frequency_cm-1": 29, "speed_km_per_s": 2.9, "lifetime_ps": 65, "percent_of_heat": 2.2}, {"branch": 1, "at": "q = (0, 1/5, 1/5)", "equivalent_wavevectors": 4, "frequency_cm-1": 39, "speed_km_per_s": 3.2, "lifetime_ps": 31, "percent_of_heat": 2.1}, {"branch": 1, "at": "q = (1/9, 1/5, −1/5)", "equivalent_wavevectors": 4, "frequency_cm-1": 36, "speed_km_per_s": 3.1, "lifetime_ps": 34, "percent_of_heat": 2.0}], "heat_capacity_weighted_anharmonic_linewidth_percent_of_frequency": 1.5, "cubic_forces_at_classical_thermal_displacements_percent_of_harmonic": 13, "four_phonon_percent_of_heat_carrying_phonons_scattering": 9, "tunnelling_percent_of_conductivity": 6}, "ground_state": {"method": "r²SCAN+U", "program": "dft", "energy_above_hull_meV_per_atom": 41, "magnetic_order": "antiferromagnetic"}, "notes_on_the_results": {"notes": ["The direction of the lowest principal value lies along b.", "The forces are those of the antiferromagnetic state that was calculated, at 0 K. Its spins or orbitals then have less symmetry than the crystal, so the fit averages the force constants over their domains, and misses the harmonic forces by 0.2%. Heat that the spins carry is left out, and so is their scattering of phonons. That scattering would lower the lattice's part, above all where the spins are disordered. In our test at 300 K, MnF₂, MnO and MnTe, and NiO and Fe₂O₃ with a U, came out at 0.7 to 1.4 times their measured conductivities, but Cr₂O₃ at 3.4 times.", "The conductivity would be 11% higher without four-phonon scattering, and unchanged in the relaxation-time approximation.", "Our own correction for the longest sound waves, which phono3py's mesh samples poorly, gives 15% of the conductivity.", "Tunnelling isn't calculated again for the mean values without four-phonon scattering, with one isotope of each element and in grains, but is held at 0.38 W/(m K).", "By the fitted force constants, the lowest optical mode at Γ is 74 cm⁻¹, with 63% of its kinetic energy on Cr (36% on Cr2 and 26% on Cr1) and 27% on O (12% on O4); and the lowest mode of the waves that double the cell, at q = (0, 1/2, 0), is 50 cm⁻¹, with 51% of its kinetic energy on Cr (32% on Cr2 and 19% on Cr1), 34% on O and 15% on P.", "A separate calculation of its harmonic spectrum, by frozen waves, found no imaginary mode at its own wavevectors.", "The remaining notes are on the crystal's structure and ground state.", "The crystal's relaxation moved far from the starting structure."]}, "run_times": {"this_property": ["Drawing of randomly displaced supercells: 5 s on 4 vCPUs (Intel Xeon).", "r²SCAN+U single point, 40 runs (spin-polarised): from 51 s (156 atoms, 2 k-points) to 5.8 min (260 atoms, 4 k-points) on 16 vCPUs (AMD EPYC), summing to 90 min.", "PBEsol+U single point, 3 runs (52 atoms, spin-polarised): from 18 s (16 k-points) to 46 s (72 k-points) on 16 vCPUs (AMD EPYC), summing to 82 s.", "PBEsol+U search for the lowest filling of the orbitals (52 atoms, 6 k-points, spin-polarised, light settings): 41 s on 4 vCPUs (AMD EPYC).", "PBEsol+U relaxation (52 atoms, 16 k-points, spin-polarised, 6 steps): 36 s on 16 vCPUs (AMD EPYC).", "PBEsol+U single point with band energies, 3 runs (52 atoms, 72 k-points, spin-polarised): from 69 s (bands at 9 k-points) to 2.3 min (bands at 70 k-points) on 16 vCPUs (AMD EPYC), summing to 5.2 min.", "PBEsol+U DFPT permittivity and Born charges with their ground state (52 atoms, 24 k-points, 96-point k-mesh for the field's response in a reduced basis, spin-polarised): 12 min on 32 vCPUs (AMD EPYC).", "phono3py and FourPhonon, phonon Boltzmann transport with three-phonon scattering and randomly sampled four-phonon processes, after a fit of force constants to given forces (26 atoms, 225 three-phonon q-points): 8.0 min on 16 vCPUs (AMD EPYC).", "Together these used 35 vCPU-hours."]}}